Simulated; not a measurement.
{"formula": "PdRh2Se4", "space_group": "Fd-3m", "property": "relaxed structure and formation energy", "method": {"name": "r²SCAN", "program": "dft", "known_error": "On compounds other than oxides and halides in our tests, it missed measured formation enthalpies by 0.06 eV per atom and volumes by 1.6% on average. Its competing phases and elements may have used any of our builds. Put on one zero, their energies agreed within 0.13 meV per atom in nine of ten, but about one magnetic run in fifty ended in another state."}, "notes": ["A learned potential took the relaxation's first steps, and DFT finished it. No distortion of lower symmetry was looked for, except any that an order of spins or orbitals brings, so the crystal may be unstable against one.", "The hull is built from a list of measured and predicted phases of these elements, in the same method. Most of those were relaxed by a learned potential and then loosely by DFT, which in a few left the potential's cell as it was.", "In our tests the cohesive energies of 22 transition metals missed by 0.4 eV per atom on average, and a compound carries its elements' errors in proportion.", "The states at the Fermi level are averaged over about 0.1 eV.", "The formation energy is relative to fcc Pd (ferromagnetic in r²SCAN, unlike the real metal; the moments lower that metal by about 10 meV per Pd atom), fcc Rh and trigonal Se."], "structure": {"origin_choice": 2, "cell": {"a": 10.4}, "sites": [["Pd", "8a", 0.125, 0.125, 0.125], ["Rh", "16d", 0.5, 0.5, 0.5], ["Se", "32e", 0.2614, 0.2614, 0.2614]], "relaxed_in": "r²SCAN", "before_relaxation": {"source": "a calculated one, made by putting other elements into a structure from the Materials Project or the Crystallography Open Database and relaxing it with the learned potential PET-OMat", "space_group": "Fd-3m", "origin_choice": 2, "cell": {"a": 10.471}, "sites": [["Pd", "8a", 0.125, 0.125, 0.125], ["Rh", "16d", 0.5, 0.5, 0.5], ["Se", "32e", 0.2617, 0.2617, 0.2617]]}}, "values": {"formation_energy_eV_per_atom": -0.475, "energy_above_hull_meV_per_atom": 2, "cohesive_energy_eV_per_atom": 4.06, "band_gap_eV": 0.0, "states_at_fermi_level_per_eV_per_atom": 0.46, "unenhanced_sommerfeld_coefficient_mJ_per_K2_per_mol_of_atoms": 1.08, "density_g_per_cm3": 7.42, "volume_Å3_per_atom": 20.09, "magnetic_order": "none", "dimensions_of_bonding": 3, "is_polar": false, "nearest_neighbours_Å": {"Pd–Se": 2.46, "Rh–Se": 2.49}, "neighbours": {"Pd": "4 Se at 2.46 Å [PdSe₄ tetrahedron]", "Rh": "6 Se at 2.49 Å [RhSe₆ octahedron, angles 84 to 96°]", "Se": "1 Pd at 2.46 Å and 3 Rh at 2.49 Å"}, "shortest_distances_of_other_pairs_Å": {"Rh–Rh": 3.68}, "lowest_mixture_of_other_formulas": [{"formula": "Rh2Se3", "space_group": "Pbcn", "share_of_atoms": 0.714, "formation_energy_eV_per_atom": -0.512, "structure_is_from": "the Materials Project"}, {"formula": "PdSe", "space_group": "P4_2/m", "share_of_atoms": 0.286, "formation_energy_eV_per_atom": -0.389, "structure_is_from": "the Materials Project"}], "energy_above_that_mixture_meV_per_atom": 2}, "notes_on_the_results": {"notes": ["Through its 4 Se, Pd shares corners with 12 Rh. Through its 6 Se, Rh shares edges with 6 Rh, and corners with 6 Pd.", "Another structure of this formula, one built by analogy in space group C2/m, lies 44 meV per atom above the crystal.", "No lower state came from starting with parallel or opposed spins."]}, "run_times": {"relaxation_and_ground_state": ["The learned potential PET-MAD, first guess at the structure, which DFT may not use (14 atoms): 12 s on 4 vCPUs (Intel Xeon).", "r²SCAN single point, 10 runs: from 6 s (14 atoms, 5×5×5 k-mesh, light settings) to 3.0 min (28 atoms, 64 k-points, spin-polarised, light settings) on 4 vCPUs, summing to 4.8 min.", "r²SCAN relaxation (14 atoms, 5×5×5 k-mesh, 5 steps): 15 s on 4 vCPUs (AMD EPYC).", "r²SCAN single point with band energies (14 atoms, 6×6×6 k-mesh, bands at 47 k-points): 12 s on 4 vCPUs (AMD EPYC 9R45).", "Together these used 22 vCPU-minutes."]}}